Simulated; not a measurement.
{"formula": "HfMn4Ni15", "space_group": "P4/mmm", "property": "electric field gradients and quadrupole couplings", "method": {"name": "r²SCAN", "program": "our DFT code", "known_error": "In our tests on 74 crystals, none a known magnet or with a U, 83 quadrupole couplings lay typically 10% from the measured ones, but small ones can be far off, and in four salts with nearly degenerate d orbitals Fe's Mössbauer splittings were mostly 1.6 to 3 times too large."}, "notes": ["The gradients are for atoms at rest. Vzz is the tensor's principal value of largest size. A coupling is the size of eQVzz/h, for the isotope's tabulated quadrupole moment Q (Stone, IAEA, INDC(NDS)-0833, 2021). A site's number counts its element's sites in the structure's order.", "Spin–orbit coupling is left out, which can move the gradients at and beside Hf. In our tests it moved some heavy elements' by next to nothing, and Bi's in Bi₂Se₃ by over half.", "The gradients are those of the magnetic state, whose order, uneven filling of the orbitals or slight distortion can give a site a gradient or an asymmetry that the structure's symmetry forbids. Where it makes a site's atoms differ, the largest is given. An NQR line leaves out the hyperfine field of that order, which would split it.", "The remaining notes are on the crystal's structure and ground state.", "r²SCAN can give a metal moments that are too large, or that the real one lacks, and can choose the wrong order."], "caution": "Some of these results are doubtful; see the notes after them.", "structure": {"cell": {"a": 3.59, "c": 17.815}, "sites": [["Hf", "1a", 0, 0, 0], ["Mn", "2g", 0, 0, 0.2062], ["Mn", "2g", 0, 0, 0.4019], ["Ni", "1c", 0.5, 0.5, 0], ["Ni", "2e", 0, 0.5, 0.5], ["Ni", "2h", 0.5, 0.5, 0.2044], ["Ni", "2h", 0.5, 0.5, 0.4017], ["Ni", "4i", 0, 0.5, 0.1068], ["Ni", "4i", 0, 0.5, 0.3036]], "relaxed_in": "r²SCAN", "starting_structure": "a calculated one from the Alexandria database"}, "values": {"sites": {"Hf": {"Vzz_1e21_V_per_m2": -0.08, "asymmetry": 0.0, "isotope": "177Hf", "quadrupole_coupling_size_MHz": 6.31, "highest_NQR_line_MHz": 1.35}, "Mn1": {"Vzz_1e21_V_per_m2": -0.14, "asymmetry": 0.0, "Vzz_axis": "along c", "isotope": "55Mn", "quadrupole_coupling_size_MHz": 1.12, "highest_NQR_line_MHz": 0.336}, "Mn2": {"Vzz_1e21_V_per_m2": -0.06, "asymmetry": 0.0, "Vzz_axis": "along c", "isotope": "55Mn", "quadrupole_coupling_size_MHz": 0.5, "highest_NQR_line_MHz": 0.15}, "Ni1": {"Vzz_1e21_V_per_m2": -4.63, "asymmetry": 0.0, "isotope": "61Ni", "quadrupole_coupling_size_MHz": 18.1, "highest_NQR_line_MHz": 9.07}, "Ni2": {"Vzz_1e21_V_per_m2": 1.09, "asymmetry": 0.52, "isotope": "61Ni", "quadrupole_coupling_size_MHz": 4.27, "highest_NQR_line_MHz": 2.23}, "Ni3": {"Vzz_1e21_V_per_m2": 1.96, "asymmetry": 0.0, "isotope": "61Ni", "quadrupole_coupling_size_MHz": 7.67, "highest_NQR_line_MHz": 3.83}, "Ni4": {"Vzz_1e21_V_per_m2": 1.07, "asymmetry": 0.0, "isotope": "61Ni", "quadrupole_coupling_size_MHz": 4.19, "highest_NQR_line_MHz": 2.1}, "Ni5": {"Vzz_1e21_V_per_m2": 0.53, "asymmetry": 0.88, "isotope": "61Ni", "quadrupole_coupling_size_MHz": 2.07, "highest_NQR_line_MHz": 1.16}, "Ni6": {"Vzz_1e21_V_per_m2": 1.12, "asymmetry": 0.51, "isotope": "61Ni", "quadrupole_coupling_size_MHz": 4.39, "highest_NQR_line_MHz": 2.29}}}, "ground_state": {"method": "r²SCAN", "program": "our DFT code", "energy_above_hull_meV_per_atom": 19, "magnetic_order": "ferromagnetic", "kind_of_order_is_decided_in_this_method": false}, "notes_on_the_results": {"notes": ["By Löwdin's projections, Mn1's d orbitals hold 5.70 electrons, and dxy + dx²−y² − (dxz + dyz)/2 − dz² is 0.00, with z along the axis of Vzz; Mn2's d orbitals hold 5.72 electrons, and dxy + dx²−y² − (dxz + dyz)/2 − dz² is −0.01, with z along the axis of Vzz. These counts move charge from anions to cations, so they compare only between sites with like neighbours, and to about 0.03 electron. A positive imbalance makes Vzz more positive, but uneven p orbitals, which aren't counted, often outweigh it.", "The gradient at Ni1, Ni2, Ni3, Ni4, Ni5 and Ni6 is less sure than the known error says. In our repeats of gradients over 0.3 × 10²¹ V/m² that passed our other checks, our DFT code's and VASP's sizes differed by over a quarter at 17 of 48 sites of Ni and 12 of 44 of Ir, against 4% of all others.", "At Hf, Ni1, Ni2, Ni3, Ni4, Ni5 and Ni6, a coarser mesh of k-points may change the gradient by up to a quarter, or by 0.04 × 10²¹ V/m² where it is small.", "Where the asymmetry is near 1, Vzz's sign and axis say little.", "The remaining notes are on the crystal's structure and ground state.", "The magnetic order is undecided, since the lowest states are too close to rank with confidence."]}, "run_times": {"this_property": ["Our DFT code, r²SCAN single point with electric field gradients, 2 runs (20 atoms, spin-polarised): 61 s (392 k-points) and 88 s (800 k-points) on 16 vCPUs (AMD EPYC).", "Our DFT code, r²SCAN single point (20 atoms, 968 k-points, spin-polarised): 7.5 min on 16 vCPUs (Intel Xeon).", "Together these used 2.7 vCPU-hours."]}}